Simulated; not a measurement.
{"formula": "CsRbMnBr4", "space_group": "P2_1/m", "property": "altermagnetism and spin splitting", "method": {"name": "r²SCAN+U+rVV10 (U = 1.7 eV on Mn)", "program": "dft", "known_error": "Its classing of a given order agreed with a second analysis for all 137 antiferromagnets in our tests, so it is as sure as the calculated order and structure."}, "notes": ["These values belong to the calculated collinear order, which may well not be the real one, and another order would have others.", "The remaining notes are on the crystal's structure and ground state.", "In our tests on five chlorides and bromides, the gap in r²SCAN with a U was up to 1.5 eV too narrow.", "r²SCAN+U+rVV10 can choose the wrong magnetic order, or give one to a crystal that really has none."], "structure": {"cell": {"a": 6.977, "b": 7.578, "c": 10.365, "beta": 111.75}, "sites": [["Cs", "2e", 0.1733, 0.25, 0.4056], ["Rb", "2e", 0.3083, 0.25, 0.9701], ["Mn", "2e", 0.6815, 0.25, 0.7824], ["Br", "2e", 0.8621, 0.25, 0.0428], ["Br", "2e", 0.9137, 0.25, 0.6505], ["Br", "4f", 0.5509, 0.4883, 0.2757]], "relaxed_in": "r²SCAN+U+rVV10 (U = 1.7 eV on Mn)", "starting_structure": "a calculated one from the Alexandria database"}, "values": {"is_altermagnet": false, "largest_spin_moment_within_a_sphere_μB": 4.38}, "ground_state": {"method": "r²SCAN+U+rVV10", "program": "dft", "energy_above_hull_meV_per_atom": 28, "magnetic_order": "antiferromagnetic"}, "notes_on_the_results": {"notes": ["In the calculated order, spins are opposed in all of the Mn–Mn pairs at 6.29 Å and in all at 6.64 Å. The real crystal's pattern can be another.", "It isn't an altermagnet, since an inversion takes one spin's atoms to the other's, which makes the two spins' bands the same at every k-point. None of the orders that were searched is one."]}}